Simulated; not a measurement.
{"formula": "KLi4Pd3F12", "space_group": "Im-3", "property": "optical response and colour of a metal", "method": {"name": "r²SCAN", "program": "dft", "known_error": "In our tests on 21 metals, its reflectance near 633 nm missed the measured one by 4 percentage points in the median, but by 19 to 28 in copper, TiN and AuAl₂, and in an earlier test by 38 in VN."}, "notes": ["The spectrum is that of independent particles, without local fields or spin–orbit coupling. The free electrons' damping isn't calculated, but taken as 0.1 eV. The transitions between bands are smeared by 0.1 eV, and their lifetimes, which would smooth peaks and dips, are left out.", "A reflectance is a flat surface's at normal incidence, and the colour is that of its mirror reflection in daylight. They and ε are means over polarisations. The film is free-standing and has that mean ε, and the sunlight is AM1.5G. The sphere is far smaller than the wavelength, and a value for a range is a mean over photon energy.", "These are the figures of the magnetic order that is given, and can change much with that order. The plasma energy and colour can be far off if the moments are false.", "The lowest plasmon is taken as the first energy at which ε₁ rises through zero with an ε₂ under 2, or under 5 if that zero is sharp. The strongest peak of energy loss can lie far higher.", "The remaining notes are on the crystal's structure and ground state.", "Without a U, r²SCAN can turn an insulating oxide or halide with moments into a metal.", "r²SCAN can give a metal moments that are too large, or that the real one lacks, and can choose the wrong order."], "caution": "The crystal's structure or ground state is in some doubt; see the notes after the results.", "values": {"unscreened_plasma_energy_of_free_electrons_eV": 0.45, "lowest_plasmon_eV": 0.35, "interband_onset_eV": 0.75, "width_of_clear_window_above_plasmon_eV": 0.41, "reflectance_percent": {"450 nm": 9, "550 nm": 8, "633 nm": 8, "650 nm": 8}, "permittivity_at_633_nm": {"ε1": 3.1, "ε2": 0.35}, "interband_ε2": {"0.5 eV": 0.0, "0.75 eV": 0.94, "1 eV": 1.6, "1.25 eV": 0.04, "1.5 eV": 0.0, "2 eV": 0.35, "3 eV": 0.33, "5 eV": 0.9}, "colour_CIELAB": {"L*": 33, "a*": 0, "b*": -3, "C*": 3}, "sunlight_absorbed_by_an_opaque_piece_percent": 93, "daylight_through_a_10_nm_film_percent": 97, "absorption_of_a_small_sphere_in_water_um2_per_um3": {"400 to 700 nm": 1.2, "700 to 1350 nm": 1.3}, "mean_interband_ε2_from_800_to_2500_nm": 0.64}, "structure": {"cell": {"a": 7.616}, "sites": [["K", "2a", 0, 0, 0], ["Li", "8c", 0.25, 0.25, 0.25], ["Pd", "6b", 0, 0.5, 0.5], ["F", "24g", 0, 0.1792, 0.3124]], "relaxed_in": "r²SCAN", "starting_structure": "a calculated one from the Alexandria database"}, "ground_state": {"method": "r²SCAN", "program": "dft", "energy_above_hull_meV_per_atom": 7, "magnetic_order": "ferromagnetic", "kind_of_order_is_decided_in_this_method": false}, "notes_on_the_results": {"notes": ["With the transitions between bands, the lowest plasmon lies at 0.35 eV, where the mean ε₁ rises through zero and ε₂, with the free electrons' part, is 0.47.", "Up to 8 eV, the mean ε₂ of the transitions between bands has 5 peaks, of which the lowest in energy and the most prominent are 2.3 at 0.9 eV, 0.54 at 3.4 eV, 0.34 at 4.1 eV and 5.7 at 5.9 eV. It first reaches 1 at 0.75 eV. It stays under 1 from the plasmon up to 0.75 eV, which is a clear window of 0.41 eV.", "Between 0.5 and 5 eV, a small sphere of it in water absorbs with its most prominent peak at 0.96 eV, where its cross-section for each volume is 6.3 μm² per μm³ and ε is 1.9 + 2.1i. The sphere's plasmon needs ε₁ near −3.5 and a small ε₂.", "The remaining notes are on the crystal's structure and ground state.", "The magnetic order is undecided, since the lowest states are too close to rank with confidence.", "The ground state's Fermi level lies less than 0.1 eV above a gap of about 0.3 eV, with 2 electrons between them for every 20 atoms, and about 0.2 eV below a gap of about 1.6 eV, with 1 hole between them for every 20 atoms. A functional without exact exchange, or a high symmetry, can spread out a carrier that the real crystal traps."]}, "run_times": {"this_property": ["r²SCAN single point with independent-particle optics (20 atoms, 8×8×8 k-mesh, 168 bands, k·p interpolation between the k-points, spin-polarised): 51 s on 16 vCPUs (Intel Xeon)."]}}